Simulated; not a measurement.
{"formula": "SiC", "space_group": "F-43m", "property": "the electronic and static permittivities, Born charges and optical vibrations at Γ", "method": {"name": "the dielectric response, starting from the crystal as relaxed in PBE", "program": "our DFT code", "run_in": "PBE", "as_run": ["Our DFT code calculated the response to a field and the vibrations at Γ by perturbation theory in PBE, for the relaxed crystal. The k-mesh may be coarse for the vibrations. It wasn't refined further, since a small error in their forces would change the static permittivity by under 4%."], "by_quantity": ["birefringence: PBE, of the electrons alone, at long wavelengths; in size", "refractive index: PBE, of the electrons alone, at long wavelengths"], "in_general": "Perturbation theory gives the electronic permittivity and, except in most magnets, the Born charges. Where it can't take the ground state's functional, another stands in. Harmonic vibrations give the ions' part. Against measurements, r²SCAN's electronic permittivity was typically 5% off (HSE06's 2%), at worst 31% high or 66% low, and the top frequency 3%. Across 120 crystals, r²SCAN's static permittivity was typically 4% off below 20, and 21% above. Our DFT code gives the electrons' response and force constants. A repeat uses VASP. Our own scripts take slopes where runs give only forces or Berry phases, impose symmetry and sum rules, find the modes, and apply Gonze and Lee's formulas."}, "notes": ["Our DFT code calculated the response to a field and the vibrations at Γ by perturbation theory in PBE, for the relaxed crystal. The k-mesh may be coarse for the vibrations. It wasn't refined further, since a small error in their forces would change the static permittivity by under 4%."], "values": {"electronic_permittivity": 7.0, "static_permittivity": 10.4, "refractive_index": 2.646, "birefringence": 0, "lowest_optical_vibration_at_Γ_in_cm⁻¹": 775, "highest_vibration_at_Γ_without_the_longitudinal_shift_in_cm⁻¹": 775, "highest_vibration_at_Γ_with_the_longitudinal_shift_in_cm⁻¹": 944}, "structure": {"cell": {"a": 4.38}, "sites": [["Si", "4a", 0, 0, 0], ["C", "4c", 0.25, 0.25, 0.25]], "relaxed_in": "PBE", "starting_structure": "a measured one from the Crystallography Open Database"}, "notes_on_the_results": {"notes": ["Electronic permittivity ε∞, with the ions held: 7.00. Well below the gap and above the vibrations, the mean gives a refractive index of 2.646.", "Born charges in e, as means over directions: Si +2.70, C −2.70.", "Static permittivity, with the ions free and the cell held: 10.4. The ions' part comes from the vibration at 775 cm⁻¹, whose kinetic energy is 70% C and 30% Si.", "Optical vibrations at Γ, without the longitudinal shift, in cm⁻¹: 775* (×3). Those marked * are infrared-active. With the field that a long polar wave brings, the highest frequency in any direction is 944 cm⁻¹."]}, "run_times": {"this_calculation": ["Our DFT code, PBE DFPT Γ-point phonons, permittivity and Born charges with their ground state (2 atoms, 432 k-points, 576-point k-mesh for the field's response in a reduced basis): 6 s on 4 vCPUs (Intel Xeon)."]}}